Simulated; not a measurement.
{"formula": "RbScS2", "space_group": "R-3m", "property": "relaxed structure and formation energy", "method": {"name": "r²SCAN", "program": "dft", "known_error": "On compounds other than oxides and halides in our tests, it missed measured formation enthalpies by 0.06 eV per atom and volumes by 1.6% on average. Its competing phases and elements may have used one too. Put on one zero, their energies agreed within 0.13 meV per atom in nine of ten, but about one magnetic run in fifty ended in another state."}, "notes": ["A learned potential took the relaxation's first steps, and DFT finished it. No distortion of lower symmetry was looked for, except any that an order of spins or orbitals brings, so the crystal may be unstable against one.", "The hull is built from a list of measured and predicted phases of these elements, in the same method. Most of those were relaxed by a learned potential and then loosely by DFT, which in a few left the potential's cell as it was.", "In our tests the cohesive energies of 22 transition metals missed by 0.4 eV per atom on average, and a compound carries its elements' errors in proportion.", "The formation energy is relative to bcc Rb, hcp Sc (ferromagnetic in r²SCAN, unlike the real metal; the moments lower that metal by about 40 meV per Sc atom) and orthorhombic S₈.", "Our list of phases has no other structure of this formula, so none was compared.", "The gap in r²SCAN is typically 20 to 30% too narrow, by our tests."], "values": {"formation_energy_eV_per_atom": -1.994, "energy_above_hull_meV_per_atom": 0, "cohesive_energy_eV_per_atom": 4.67, "band_gap_eV": 2.13, "gap_is_direct": false, "least_direct_gap_eV": 2.86, "density_g_per_cm3": 3.32, "volume_Å3_per_atom": 24.35, "magnetic_order": "none", "dimensions_of_bonding": 3, "is_polar": false, "nearest_neighbours_Å": {"Sc–S": 2.62, "Rb–S": 3.27}, "neighbours": {"Rb": "6 S at 3.27 Å", "Sc": "6 S at 2.62 Å [ScS₆ octahedron, angles 86 to 94°]", "S": "3 Sc at 2.62 Å and 3 Rb at 3.27 Å"}, "shortest_distances_of_other_pairs_Å": {"Rb–Rb": 3.85, "Sc–Sc": 3.85}, "lowest_mixture_of_other_formulas": [{"formula": "Rb3Sc7S12", "space_group": "Pmn2_1", "share_of_atoms": 0.611, "formation_energy_eV_per_atom": -2.119, "structure_is_by_analogy": true}, {"formula": "Rb3ScS3", "space_group": "C2/m", "share_of_atoms": 0.389, "formation_energy_eV_per_atom": -1.685, "structure_is_from": "Alexandria"}], "energy_above_that_mixture_meV_per_atom": -44}, "measured": ["Measured at 293 K: a = 3.830 Å and c = 22.656 Å (Havlák et al., Acta Crystallographica C, 2015; COD 2020008). The relaxed volume is 1.5% larger. In the measured cell, the relaxed fractional coordinates put every atom within 0.01 Å of its measured place.", "Measured: volume 23.98 Å³/atom (293 K, diffraction)."], "structure": {"cell": {"a": 3.85, "c": 22.754}, "sites": [["Rb", "3a", 0, 0, 0], ["Sc", "3b", 0, 0, 0.5], ["S", "6c", 0, 0, 0.2278]], "relaxed_in": "r²SCAN", "before_relaxation": {"source": "a measured one from the Crystallography Open Database", "space_group": "R-3m", "cell": {"a": 3.83, "c": 22.656}, "sites": [["Rb", "3a", 0, 0, 0], ["Sc", "3b", 0, 0, 0.5], ["S", "6c", 0, 0, 0.2281]]}}, "notes_on_the_results": {"notes": ["Through its 6 S, Sc shares edges with 6 Sc. That count leaves out Rb.", "The relaxed crystal is itself among the listed phases, and the Materials Project or the COD lists a sample in its space group.", "No moments survive from a start with parallel spins.", "The band gap is indirect, from Γ to the zone-boundary point k = (0, 0.5, 1). The least direct gap lies at Γ. Here k is in the reciprocal axes of the conventional cell."]}, "run_times": {"relaxation_and_ground_state": ["r²SCAN single point, 2 runs (4 atoms): 3 s (100 k-points, spin-polarised) and 7 s (400 k-points) on 4 vCPUs (AMD EPYC).", "r²SCAN relaxation (4 atoms, 100 k-points, 4 steps): 6 s on 4 vCPUs (AMD EPYC).", "r²SCAN single point with band energies, 2 runs (4 atoms, 100 k-points): 3 s (bands at 80 k-points) and 4 s (bands at 39 k-points) on 4 vCPUs (AMD EPYC).", "Together these used 92 vCPU-seconds."]}}